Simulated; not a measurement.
{"property": "capture of carriers at a defect's level", "host": "α-quartz SiO₂", "formula": "SiO2", "space_group": "P3_221", "defect": "C on a site of O next to N on a site of O", "symbol": "C_O–N_O", "level": "(+3/+2)", "method": "Every value is calculated by DFT, and not measured, in our plane-wave PAW DFT code. Each is under its method's name: the screened hybrid HSE06; DD-r²SCAN, which is r²SCAN with a share of 1/ε∞ = 0.417 of unscreened exact exchange; the middle-range hybrid HISS; or plain r²SCAN, whose gap is too narrow. The cell has 144 sites, on r²SCAN's lattice, with one mean-value k-point and smooth cutoffs centred on 510 eV (HSE06 and HISS) and 540 eV (DD-r²SCAN and r²SCAN). Each charge's start came from a search of many sites, shapes and spins in r²SCAN and HSE06, on an earlier build. HSE06 relaxed those starts. To find two states that a downhill path joins, one charge's structure is then given the other charge and relaxed. Each method relaxed both states at those spins, and followed each along the line through the minima, with closed shells kept unpolarised. Lower electronic states were searched for at both minima's structures, and not at the other points. The points take a looser SCF tolerance than the default, which moved a test's energy by under 0.2 meV. Where the carrier leaves its orbital on the defect, the difference of the two curves is extended as a straight line. Levels have Kumagai and Oba's correction (Phys. Rev. B 89, 195205), and count from that method's own band edges. The ions beyond the cell are added, as a second vibration that a point charge displaces, to the relaxation energies, Huang–Rhys factors, light, barriers and cross-sections. Cross-sections follow Alkauskas, Yan and Van de Walle (Phys. Rev. B 90, 075202), on each method's anharmonic curves. All take HSE06's electron–phonon coupling with the bands within 26 meV of the edge, uncorrected for the cell's charge, and a point charge's Sommerfeld factor at HSE06's harmonic mean mass. That analysis is by our own code. There is no spin–orbit coupling, dispersion term, vibrational entropy or narrowing of the gap by vibrations.", "lab_check": {"result": "This kind missed most of the marks that were set before it was compared with measurements. Only its levels passed. The figures are HSE06's, mostly for Si, Ge and GaN, and no gate oxide or silicon nitride was checked.", "levels": "Passed in HSE06 and DD-r²SCAN, and missed in the other two. 55 of 57 were found, and missed by 0.13 eV on average (10% of the gap), and by up to 0.67. DD-r²SCAN's missed by 0.13, HISS's by 0.18 and r²SCAN's by 0.28. Differences within a host missed by 0.14 eV, which is 90% of their mean size, though those over 0.2 eV had the right sign in 93% of pairs. The only three in oxides (Ga₂O₃ and ZnO) were all about 0.4 eV too shallow (34 to 71% of their depth). HSE06's gaps of GaN and AlN are 8% too narrow, and the other hybrids' 5 to 16% too wide. Oxides' gaps may be further off.", "relaxation_energies": "Missed. 20 were too large by 0.17 eV on average (53% of the measured mean), as an offset and not a factor, and the other hybrids' were larger still. In GaN about 0.07 eV of that comes from how the measured ones are defined. Changes within a host were good to 28%, and those over 0.1 eV had the right sign in 96% of pairs. Ten phonon energies were 37% too low, largely as they leave out the ions beyond the cell.", "light": "Missed. All 16 energies were too low, by 0.45 eV on average (17%; DD-r²SCAN's missed by 12% and HISS's by 11%) and by up to 1.3 in ZnO, though changes over 0.2 eV within a host all had the right sign. Ten widths in GaN were within 11% on average, but their order was unreliable.", "cross_sections": "Missed badly. 30 of 44 got a value. The 16 that release under three times their relaxation energy were off by a median factor of 10, and by up to 10⁵. The other 14 were off by a median factor of about 6,000, and by up to 10¹⁰ or more, nearly all too low, as were all 7 at attractive centres.", "barriers": "Missed. The cross-sections' own had a value for only 11, which missed by 0.02 eV on average, or as much as their size. Of the 16 classical barriers on the curves, 8 were under 0.1 eV, and the rest were 0.12 to 2.3 eV. So a high barrier or a small cross-section here doesn't show that the real capture is slow."}, "known_error": "A random sample, of 69 levels of 25 defects, was repeated in HSE06 in a cell about twice as large, at one k-point. In gaps over 2 eV the levels moved by 0.3% of the gap on average, the relaxation energies by 1.5% of their mean and the barriers by 5% of theirs. In narrower gaps those were 1.3%, 7% and 27%, the last mostly in a few cases. Cross-sections typically moved under twofold, but at worst by over 10⁵ (in Ge). By the later, fuller set of those repeats, about one in nine distances between the minima, and one in seven Huang–Rhys factors, moved by 10% or more. Searching 26 crossings in all coordinates changed their barriers by about 20% of their mean, and lowered 5 by over 0.1 eV. In a small cell, VASP's HSE06 repeated 172 sums of the two relaxation energies to 0.3% of their mean in the wider gaps, and to 0.5% in the narrower. In one more it ended in another electronic state, and was 55% higher. A barrier that rests on an extended curve is rough. Searching 61 defects again, with three times the random moves, found a lower state at 7 of their 183 stable charges (4%).", "definitions": "Q is the mass-weighted distance along the straight line from the higher charge's minimum (x = 0) to the lower's (x = 1). A charge's relaxation energy is its energy at the other's structure above its own minimum. Its phonon energy is from the cell's curvature along Q about that minimum, and its Huang–Rhys factor counts the phonons in its relaxation. A barrier on the curves is the least classical energy at which the two states meet, with the carrier at its band's edge. Tunnelling or a crossing off the line can make a real activation energy far lower, and a repulsive centre's field adds to it. Marcus's is (released − λ)²/4λ, for the mean relaxation energy λ, where the two are within twofold. A capture is inverted if it releases more than the final charge's relaxation energy. Light's energies are vertical ones, between the level and that band's edge. They're given where they lie in the gap and both charges keep the carrier on the defect, and don't show that it glows. A width is at half height, for a Gaussian. It takes one vibration along the line for all those in the cell, and so is narrower than they would give wherever soft and stiff ones both take part. A cross-section is for direct capture by many phonons alone, into one final structure, and is the coefficient over √(3kT/m), with the density-of-states mass. It leaves out capture through excited or hydrogen-like states, other vibrations, Auger capture and light, so a real one can be far larger. The carrier is taken to be in its band, though many oxides trap holes by themselves. A host's atom between the sites, with an empty site beside it, has sometimes just swung aside by about 1 Å, with its bonds whole. A small v is a vacancy.", "notes_with_values_in_HSE06_unless_they_name_another_method": ["Some of these results are doubtful; see the notes after them."], "band_gap_eV": {"HSE06": 7.82, "DD-r²SCAN": 10.58, "HISS": 8.97, "r²SCAN": 6.61}, "level_above_valence_band_eV": {"HSE06": 1.32, "DD-r²SCAN": 2.89, "HISS": 1.91, "r²SCAN": 0.38}, "distance_between_the_minima_u½Å": {"HSE06": 9.78, "DD-r²SCAN": 9.91, "HISS": 9.85, "r²SCAN": 9.72}, "longest_move_of_an_atom_Å": {"HSE06": 0.99, "DD-r²SCAN": 1.07, "HISS": 1.02, "r²SCAN": 0.98}, "part_of_each_relaxation_energy_from_ions_beyond_the_cell_eV": 0.33, "states": [{"charge": 3, "net_spin_μB": 0, "structure_in_HSE06": "One Si lies between the sites, with 4 O at 1.56 to 1.82 Å and 1 Si at 2.47 Å. One Si lies between the sites, with 3 O at 1.54 to 1.75 Å, 1 N at 1.78 Å and 1 Si at 2.44 Å. One C lies between the sites, with 1 N at 1.16 Å and 1 Si at 1.96 Å. One N lies about midway between a 4-fold site of Si and a 2-fold site of O, both empty, with 1 C at 1.16 Å and 1 Si at 1.78 Å. A 4-fold site of Si is empty, 1.04 Å from the Si, 3.49 Å from the Si and 3.21 Å from the C. A 2-fold site of O is empty, 5.09 Å from the Si, 2.59 Å from the Si and 1.07 Å from the C. The two empty sites are 4.12 Å apart.", "relaxation_energy_eV": {"HSE06": 2.17, "DD-r²SCAN": 2.54, "HISS": 2.42, "r²SCAN": 1.82}, "phonon_energy_meV": {"HSE06": 42, "DD-r²SCAN": 46, "HISS": 44, "r²SCAN": 41}, "Huang_Rhys_factor": {"HSE06": 46.0, "DD-r²SCAN": 50.0, "HISS": 50.0, "r²SCAN": 39.0}}, {"charge": 2, "net_spin_μB": 1, "structure_in_HSE06": "One Si lies between the sites, with 3 O at 1.55 to 1.79 Å, 1 N at 1.82 Å and 1 Si at 2.46 Å. One C lies between the sites, with 1 N at 1.26 Å and 2 Si at 1.94 to 2.51 Å. One N lies 0.38 Å from a 2-fold site of O, with 1 C at 1.26 Å and 2 Si at 1.82 to 1.87 Å. A 2-fold site of O is empty, 2.65 Å from the Si, 1.47 Å from the C and 2.40 Å from the N. A 4-fold site of Si is empty, 1.12 Å from the Si, 1.46 Å from the C and 1.30 Å from the N. The two empty sites are 1.61 Å apart.", "relaxation_energy_eV": {"HSE06": 3.08, "DD-r²SCAN": 3.2, "HISS": 3.25, "r²SCAN": 3.09}, "phonon_energy_meV": {"HSE06": 49, "DD-r²SCAN": 50, "HISS": 50, "r²SCAN": 49}, "Huang_Rhys_factor": {"HSE06": 59.0, "DD-r²SCAN": 60.0, "HISS": 61.0, "r²SCAN": 59.0}}], "electron_capture": {"reaction": "C_O–N_O(+3) + e⁻ → C_O–N_O(+2)", "centre": "attractive", "energy_released_eV": {"HSE06": 6.51, "DD-r²SCAN": 7.7, "HISS": 7.06, "r²SCAN": 6.22}, "barrier_on_the_curves_eV": {"HSE06": "over 2.5", "DD-r²SCAN": "over 2.5", "HISS": "over 2.5", "r²SCAN": "over 2.5"}, "Marcus's_barrier_eV": {"HSE06": 1.43, "DD-r²SCAN": 2.02, "HISS": 1.57, "r²SCAN": 1.44}, "emitted_light_eV": {"HSE06": 3.42, "DD-r²SCAN": 4.49, "HISS": 3.81, "r²SCAN": 3.13}, "its_width_at_0_K_eV": {"HSE06": 0.5, "DD-r²SCAN": 0.5, "HISS": 0.5, "r²SCAN": 0.5}, "absorbed_light_that_frees_the_carrier_eV": {"DD-r²SCAN": 10.24}, "doubts_on_the_cross_section": "An attractive centre often captures much faster through its hydrogen-like states.", "direct_multiphonon_cross_section_at_300_K_cm²": {"HSE06": "under 1e-24", "HISS": "under 1e-24", "r²SCAN": "under 1e-24"}, "in_HSE06": {"coupling_eV_per_u½Å": 0.0095, "coupling_taken_at": "C_O–N_O(+2)", "Sommerfeld_factor_at_300_K": 76.0}}, "hole_capture": {"reaction": "C_O–N_O(+2) + h⁺ → C_O–N_O(+3)", "centre": "repulsive", "energy_released_eV": {"HSE06": 1.32, "DD-r²SCAN": 2.89, "HISS": 1.91, "r²SCAN": 0.38}, "barrier_on_the_curves_eV": {"DD-r²SCAN": 0.04, "HISS": 0.09}, "Marcus's_barrier_eV": {"HSE06": 0.16, "DD-r²SCAN": 0.0, "HISS": 0.08, "r²SCAN": 0.44}, "emitted_light_eV": {"DD-r²SCAN": 0.34}, "absorbed_light_that_frees_the_carrier_eV": {"HSE06": 4.4, "DD-r²SCAN": 6.09, "HISS": 5.16, "r²SCAN": 3.47}, "no_cross_section": "No usable electron–phonon coupling was obtained."}, "agreement_between_methods": {"the_level_lies": {"in the gap's lower half": "HSE06, DD-r²SCAN, HISS and r²SCAN"}, "the_lower_barrier_on_the_curves_is": {"the hole's": "HSE06, DD-r²SCAN, HISS and r²SCAN"}, "the_electron's_capture_is": {"inverted": "HSE06, DD-r²SCAN, HISS and r²SCAN"}, "the_hole's_capture_is": {"not inverted": "HSE06, HISS and r²SCAN", "inverted": "DD-r²SCAN"}, "range_of_λ_among_the_hybrids_as_percent_of_its_mean": 9}, "atoms_in_HSE06": {"orbital_that_takes_the_carrier": "By Löwdin's projections at x = 0.44 and one k-point, which can make like atoms differ, it has 55% on C1 (mostly p), 17% on N1 (mostly p), 7% on Si2 (mostly s) and 5% on Si1 (mostly p), and 0% on the half of the atoms that is furthest from the defect.", "bonds_and_near_distances_that_change_most_Å_from_+3_to_+2": ["Si1–N1 3.478 → 1.867", "Si1–O7 1.817 → 3.350", "Si1–Si4 2.470 → 3.004", "Si4–O7 1.759 → 1.607", "Si5–O7 1.755 → 1.621", "C1–N1 1.156 → 1.259"], "columns": "atom | place at x = 0, in Å from the defect's middle | move to x = 1, in Å | moments at x = 0 and 1, in μB | Bader charges likewise", "nearest_atoms": ["C1 | -0.79 1.20 -0.30 | 0.25 -0.35 -0.16 | 0.00 0.63 | 0.80 0.31", "N1 | -0.36 0.30 0.29 | 0.29 -0.51 -0.26 | 0.00 0.08 | -1.61 -1.86", "Si1 | 1.13 -2.29 -1.48 | -0.36 0.67 0.64 | 0.00 0.04 | 3.32 3.31", "Si2 | 0.11 0.32 2.01 | 0.02 -0.23 -0.18 | 0.00 0.08 | 3.29 3.24", "O1 | -1.27 0.40 2.69 | -0.03 -0.20 -0.29 | 0.00 0.01 | -1.66 -1.67", "O2 | 1.54 -0.96 -2.17 | 0.11 0.02 0.21 | 0.00 0.00 | -1.67 -1.67", "O3 | 1.86 -2.48 -0.09 | -0.27 0.26 0.48 | 0.00 0.00 | -1.66 -1.67", "O4 | 1.31 1.37 1.88 | -0.08 -0.10 -0.10 | 0.00 0.01 | -1.63 -1.64", "O5 | -0.45 -2.66 -1.40 | 0.16 0.02 -0.04 | 0.00 0.00 | -1.65 -1.66", "O6 | 1.16 -0.69 2.99 | 0.02 -0.03 0.04 | 0.00 0.01 | -1.68 -1.68", "O7 | 1.23 -3.57 -2.77 | -0.05 -0.43 -0.40 | 0.00 0.00 | -1.69 -1.67", "Si3 | -1.88 2.60 -1.13 | 0.28 -0.20 0.16 | 0.00 0.06 | 3.30 3.29", "Si4 | -0.48 -3.87 -2.49 | 0.18 0.05 -0.09 | 0.00 0.00 | 3.32 3.35", "Si5 | 2.20 -3.43 -4.22 | -0.03 -0.12 -0.14 | 0.00 0.00 | 3.34 3.35"]}, "curves_in_HSE06": {"columns": "x | Q in u½Å | the cell's energy in eV above its own minimum, of C_O–N_O(+3) | of C_O–N_O(+2). Brackets mark a point that the curve leaves out, as one charge's electrons are changing their state there or before it, and a dash one that wasn't obtained.", "points": ["-0.27 | -2.67 | 2.681 | 6.117", "-0.22 | -2.16 | 1.460 | 4.776", "-0.16 | -1.56 | 0.628 | 3.798", "-0.12 | -1.18 | 0.315 | 3.388", "0.00 | 0.00 | 0.000 | 2.752", "0.11 | 1.09 | 0.140 | 2.561", "0.22 | 2.17 | 0.419 | 2.463", "0.33 | 3.26 | 0.707 | 2.317", "0.44 | 4.35 | 0.944 | 2.057", "0.56 | 5.43 | 1.112 | 1.668", "0.67 | 6.52 | 1.225 | 1.182", "0.78 | 7.61 | 1.322 | 0.662", "0.89 | 8.69 | 1.476 | 0.210", "1.00 | 9.78 | 1.834 | 0.000", "1.10 | 10.73 | 2.534 | 0.260", "1.14 | 11.17 | 3.091 | 0.634", "1.20 | 11.73 | 4.116 | 1.453", "1.25 | 12.23 | 5.488 | 2.667"]}, "host_crystal": {"primitive_cell_Å": ["4.9192 0.0000 0.0000", "-2.4596 4.2602 0.0000", "0.0000 0.0000 5.4160"], "supercell_matrix": [[-2, 1, 0], [-2, -3, 0], [2, 1, 2]], "nearest_image_Å": 13, "means_over_directions_in_r²SCAN": {"optical_permittivity": 2.4, "static_permittivity": 4.5, "mean_longitudinal_optical_phonon_meV": 124}, "masses_of_one_band_and_valley_in_HSE06": {"electron": {"density_of_states": 0.49, "harmonic_mean": 0.49}, "hole": {"density_of_states": 4.2, "harmonic_mean": 3.0}}}, "notes_on_the_results": {"notes_with_values_in_HSE06_unless_they_name_another_method": ["This C_O–N_O(+3) lies 0.57 eV above the lowest that was found at that charge, and so is metastable. The level between the two charges' lowest states is at 1.89 eV from the valence band's edge.", "In C_O–N_O(+3), C has left its site.", "The search for starts, in HSE06 or r²SCAN, met a state well under its own lowest C_O–N_O(+3), at this charge or another, in which the host had rearranged further or another defect had formed. That state wasn't taken as a start.", "In C_O–N_O(+2), C has left its site.", "C_O–N_O(+2) is never the lowest charge (a negative U), by at least 0.75 eV: +3 and +1 are equal at 1.13 eV from the valence band's edge.", "In HSE06, DD-r²SCAN, HISS and r²SCAN the charge correction of C_O–N_O(+3) is large or fits poorly, so the level is less sure.", "In HSE06, DD-r²SCAN, HISS and r²SCAN an atom moves by over 0.6 Å, so one straight vibration describes the change only roughly.", "In DD-r²SCAN an atom ended over 0.25 Å from its start, so the values are for another structure than HSE06's.", "A level that involves a strongly relaxed state can depend on the cell. "]}, "run_times": ["HSE06 relaxation and search for lower electronic states in our DFT code, 4 runs (144 atoms): 19 to 26 s each on one H100.", "HSE06 in our DFT code: both charges' relaxations, the points of both curves, and the searches for lower electronic states (144 atoms): 162 s on one H100.", "HSE06 relaxation of the perfect supercell, and band edges in the primitive cell, in our DFT code (144 atoms): 15 s on one H200.", "HSE06 electron–phonon couplings with the band edges in our DFT code (144 atoms): 101 s on one H100.", "DD-r²SCAN in our DFT code: both charges' relaxations, the points of both curves, and the searches for lower electronic states (144 atoms): 240 s on one H100.", "DD-r²SCAN relaxation of the perfect supercell, and band edges in the primitive cell, in our DFT code (144 atoms): 14 s on one H200.", "HISS in our DFT code: both charges' relaxations, the points of both curves, and the searches for lower electronic states (144 atoms): 222 s on one H100.", "HISS relaxation of the perfect supercell, and band edges in the primitive cell, in our DFT code (144 atoms): 24 s on one H200.", "r²SCAN in our DFT code: both charges' relaxations, the points of both curves, and the searches for lower electronic states (144 atoms): 804 s on 32 vCPUs (AMD EPYC 9755).", "r²SCAN relaxation of the perfect supercell, and band edges in the primitive cell, in our DFT code (144 atoms): 10 s on 32 vCPUs (AMD EPYC)."]}